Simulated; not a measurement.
{"material": "amorphous SiO₂/largely crystalline HfO₂ with an oxide layer of 75% Al and 25% Y", "family": "dipole layers between amorphous silica and largely crystalline hafnia", "design": {"dopant": "Al", "codopant": "Y", "share": 25}, "added_cations_1e14_per_cm2": {"Al": 5.44, "Y": 1.81}, "method": "Learned potentials made this structure. NEP89 quenched the two films, and PET-MAD relaxed them, and then, with every mass set to 25 u, melted the middle of the stack at 5000 K, held it at 3200 K for 4.5 ps, cooled it to 1400 K in 9 ps and then to 100 K, and relaxed it. r²SCAN at 500 eV (PAW, Γ point, dipole correction) then relaxed it for up to 12 steps, towards 0.12 eV/Å. Atoms tagged 0 stayed where the potentials put them, and those tagged 2 moved as one body. The undoped stacks' and crystalline oxides' values were calculated beforehand in the DFT code, with the same PAW files. A threshold shift is the vacuum step of a blank, which is the same stack with a layer of HfO₂, less this stack's.", "check_against_measurements": "This method missed its check: for six elements, differences between mean shifts were 0.32 V off, where 0.25 was allowed and predicting no change gives 0.44. That supports a large change's direction, and not its size. The other quantities are unchecked. Measured with Al alone, in other stacks: +40 mV for each 10¹⁴/cm² (Suarez-Segovia et al., IEEE Electron Device Letters), and +0.12 V for 0.56 nm of its oxide (Zheng et al., IEEE Transactions on Electron Devices, 2022). Measured with Y alone, in other stacks: −0.14 V for 0.1 nm of its oxide, and −0.22 V for 0.7 nm (Zheng et al., IEEE Transactions on Electron Devices, 2022).", "limits": "There is no silicon channel, gate metal or fixed charge, and the layer was put at the interface by hand. The potentials have no explicit long-range electrostatics. PET-MAD's energies favour large dipoles more than r²SCAN's do, so it probably exaggerates differences between layers. The slab's free faces can set its gap. The melt's height is fixed by an assumed volume for each oxide, which the added thickness mostly repeats.", "note": "This is one small glass. Its step scatters from glass to glass by 0.6 to 1.2 V, depending on the layer, so only the mean of many is a prediction. A state's shares are as the DFT code divides it among the atoms, and another division would give other shares.", "zero_of_the_shifts": "The blank only adds HfO₂ to HfO₂, which should shift nothing, yet its vacuum step lies 0.26 ± 0.05 V from that of the stack with no layer, for an unknown cause. So the zero of these shifts is unsure by about that much, and those from the blank were mostly more negative than the measured ones. This layer's mean shift is negative from the blank and positive from the stack with no layer, so the calculation doesn't show which way it moves a threshold.", "threshold_shift_of_all_cells_V": {"mean": -0.074, "standard_error": 0.081, "cells": 128, "mean_from_the_stack_with_no_layer": 0.19}, "r2SCAN": {"vacuum_step_hafnia_less_silica_eV": -1.077, "slab_gap_eV": 4.14, "highest_filled_state_shares": {"O": 0.95, "Si": 0.0, "Hf": 0.05, "Al": 0.0, "Y": 0.0}, "lowest_empty_state_shares": {"O": 0.57, "Si": 0.28, "Hf": 0.09, "Al": 0.05, "Y": 0.02}, "threshold_shift_V": -1.308, "largest_force_left_eV_per_angstrom": 0.236, "dopants": {"Al": {"effective_coordination_number": 4.11, "oxygen_bond_angstrom": 1.775, "share_of_its_oxygens_on_Si": 0.75, "share_of_its_oxygens_on_Hf": 0.38}, "Y": {"effective_coordination_number": 4.57, "oxygen_bond_angstrom": 2.241, "share_of_its_oxygens_on_Si": 0.5, "share_of_its_oxygens_on_Hf": 0.7}}, "Si_O_Si_bridges": 36, "oxygens_on_one_Si": 23, "O_O_bonds": 0}, "structure_from_the_learned_potentials": {"cell_angstrom": [10.5, 10.5, 29.0], "elements": "O Si Si Si O O O Si O O O Si Si O Si O Si Si Si O Si O O Si O O O Si Si O O O O O Si O O Si O O Si O O O O Si O O Si O O O O Si O Si O O O Si Si O O Si O O O O O O O O Hf O O Hf O O O O Hf O O Hf Hf O Hf O O O Hf O Hf O O O O O Hf O Hf O O O Hf O O Hf O O Hf Hf O O Hf O O O O Hf Hf O O O O Hf O Hf O O Hf O O O Hf O O O Hf O Hf O O Hf O Al Al O Al O O O O O O Y Al Y O O O Al O Al", "tags": "11100011111001000110111001011001110001011000001100101011000001110010000121212211121221122211111221212111221211112122221122111122221211222222112111111111111111111111", "positions_angstrom": [[3.163, 3.106, 12.439], [3.918, 4.27, 11.649], [6.391, 7.348, 9.299], [1.159, 3.825, 6.113], [6.919, 7.622, 6.128], [6.469, 1.469, 6.35], [10.25, 4.096, 10.029], [9.679, 4.072, 11.547], [7.688, 9.53, 14.067], [9.991, 10.407, 13.067], [5.912, 1.379, 16.25], [8.874, 3.632, 6.438], [10.361, 4.846, 8.613], [3.823, 6.728, 14.617], [3.841, 4.795, 5.916], [1.033, 4.197, 7.699], [7.846, 0.888, 7.027], [7.148, 0.815, 10.046], [4.631, 9.846, 10.081], [4.77, 3.497, 5.517], [6.883, 5.295, 11.635], [9.892, 0.841, 10.205], [1.758, 8.84, 15.609], [8.081, 8.376, 7.012], [1.217, 0.791, 8.349], [10.263, 5.314, 12.329], [1.856, 8.238, 7.53], [2.699, 6.694, 13.323], [0.566, 10.45, 9.59], [8.982, 2.022, 6.731], [10.392, 9.069, 8.982], [7.72, 1.032, 11.473], [5.523, 8.472, 10.073], [7.199, 6.365, 12.788], [2.26, 1.358, 7.247], [3.602, 4.779, 7.516], [3.718, 9.927, 8.74], [9.353, 9.377, 14.09], [2.317, 4.683, 5.324], [2.254, 0.241, 13.64], [4.33, 1.356, 16.619], [7.567, 8.204, 8.572], [1.594, 2.268, 6.098], [10.159, 4.002, 5.486], [4.715, 6.122, 5.595], [6.066, 3.047, 6.401], [5.519, 4.493, 11.978], [4.086, 10.039, 11.535], [0.318, 7.854, 8.006], [0.245, 6.421, 8.779], [1.529, 10.103, 10.81], [8.157, 9.908, 6.471], [8.26, 1.852, 15.045], [4.162, 3.597, 8.458], [10.137, 2.666, 12.322], [5.183, 6.722, 15.589], [7.372, 3.883, 5.876], [3.384, 2.216, 8.059], [7.768, 0.681, 8.613], [3.17, 9.232, 7.364], [5.41, 7.195, 6.605], [3.938, 4.021, 10.009], [6.869, 6.162, 10.263], [2.186, 10.383, 15.248], [5.585, 6.609, 8.12], [2.811, 0.039, 6.47], [3.681, 0.043, 15.868], [9.612, 7.793, 6.885], [8.996, 4.578, 7.761], [4.389, 8.449, 6.673], [5.712, 3.369, 7.972], [5.604, 0.667, 9.889], [4.228, 0.042, 23.247], [8.925, 0.647, 17.452], [5.7, 0.043, 21.862], [2.685, 0.018, 19.448], [2.935, 8.8, 23.619], [8.22, 7.041, 21.668], [9.601, 9.463, 15.686], [6.972, 5.187, 20.043], [7.573, 0.294, 15.947], [8.223, 3.542, 21.669], [1.368, 6.39, 14.212], [4.228, 3.543, 23.25], [6.812, 5.295, 22.154], [1.106, 10.497, 18.151], [0.173, 1.747, 17.608], [5.695, 7.044, 21.86], [0.129, 1.792, 23.67], [0.128, 8.794, 23.673], [0.232, 5.03, 16.636], [5.658, 5.271, 16.156], [2.704, 3.589, 19.53], [6.438, 7.534, 15.097], [1.961, 5.375, 19.977], [2.974, 0.044, 21.662], [5.376, 8.791, 23.675], [1.682, 8.819, 20.14], [9.48, 3.542, 23.25], [4.685, 6.593, 19.206], [1.561, 5.297, 22.148], [9.397, 8.768, 19.017], [7.134, 3.679, 17.916], [3.199, 5.661, 12.18], [1.565, 1.795, 22.147], [0.444, 7.046, 21.857], [7.085, 6.857, 18.058], [6.815, 1.793, 22.155], [1.92, 1.817, 20.059], [9.543, 3.473, 17.144], [0.14, 8.754, 17.396], [8.528, 6.901, 19.481], [5.7, 3.544, 21.863], [10.087, 6.842, 17.267], [1.564, 8.795, 22.146], [0.449, 0.044, 21.857], [0.126, 5.294, 23.673], [5.373, 5.294, 23.676], [9.679, 1.869, 19.425], [5.814, 5.147, 18.312], [9.478, 7.043, 23.25], [8.226, 0.037, 21.67], [3.857, 1.186, 18.186], [7.005, 8.777, 20.036], [7.125, 1.734, 19.994], [8.13, 0.105, 19.36], [2.972, 3.545, 21.666], [9.482, 0.041, 23.249], [8.186, 5.295, 23.624], [8.189, 1.795, 23.625], [2.832, 7.233, 19.563], [2.932, 5.299, 23.619], [3.696, 2.66, 15.884], [1.391, 3.877, 15.346], [6.813, 8.793, 22.153], [2.968, 7.052, 21.664], [0.447, 3.545, 21.858], [2.936, 1.796, 23.619], [4.225, 7.045, 23.248], [5.376, 1.793, 23.676], [5.728, 8.399, 18.473], [4.08, 4.064, 18.209], [8.186, 8.792, 23.626], [8.41, 3.474, 19.509], [9.327, 7.754, 13.687], [7.47, 7.724, 13.774], [10.193, 6.155, 13.805], [4.484, 7.654, 16.759], [2.8, 3.966, 16.572], [9.5, 5.198, 19.429], [9.38, 5.222, 15.09], [6.824, 9.911, 17.768], [2.355, 5.691, 16.753], [8.045, 4.151, 11.521], [1.155, 1.072, 15.745], [7.741, 3.737, 15.796], [2.702, 7.399, 16.298], [1.614, 2.475, 13.759], [1.963, 7.891, 17.86], [2.513, 8.121, 12.702], [4.101, 9.064, 19.365], [2.52, 9.743, 12.166], [1.535, 3.402, 17.858], [9.478, 1.066, 11.848]]}, "structure_after_r2SCAN": {"cell_angstrom": [10.5, 10.5, 29.0], "elements": "O Si Si Si O O O Si O O O Si Si O Si O Si Si Si O Si O O Si O O O Si Si O O O O O Si O O Si O O Si O O O O Si O O Si O O O O Si O Si O O O Si Si O O Si O O O O O O O O Hf O O Hf O O O O Hf O O Hf Hf O Hf O O O Hf O Hf O O O O O Hf O Hf O O O Hf O O Hf O O Hf Hf O O Hf O O O O Hf Hf O O O O Hf O Hf O O Hf O O O Hf O O O Hf O Hf O O Hf O Al Al O Al O O O O O O Y Al Y O O O Al O Al", "tags": "11100011111001000110111001011001110001011000001100101011000001110010000121212211121221122211111221212111221211112122221122111122221211222222112111111111111111111111", "positions_angstrom": [[3.112, 3.156, 12.414], [3.867, 4.291, 11.605], [6.379, 7.371, 9.297], [1.159, 3.825, 6.113], [6.919, 7.622, 6.128], [6.469, 1.469, 6.35], [10.234, 4.114, 10.031], [9.619, 4.08, 11.527], [7.689, 9.588, 13.849], [10.028, 10.394, 12.94], [5.814, 1.522, 15.971], [8.874, 3.632, 6.438], [10.361, 4.846, 8.613], [3.726, 6.717, 14.41], [3.841, 4.795, 5.916], [1.033, 4.197, 7.699], [7.846, 0.888, 7.027], [7.133, 0.875, 10.028], [4.645, 9.886, 10.062], [4.77, 3.497, 5.517], [6.838, 5.297, 11.644], [9.845, 0.845, 10.161], [1.702, 8.894, 15.377], [8.081, 8.376, 7.012], [1.217, 0.791, 8.349], [10.167, 5.304, 12.351], [1.856, 8.238, 7.53], [2.616, 6.739, 13.123], [0.539, 10.466, 9.567], [8.982, 2.022, 6.731], [10.392, 9.069, 8.982], [7.687, 1.099, 11.46], [5.537, 8.514, 10.065], [7.16, 6.281, 12.873], [2.26, 1.358, 7.247], [3.602, 4.779, 7.516], [3.718, 9.927, 8.74], [9.343, 9.378, 13.94], [2.317, 4.683, 5.324], [2.291, 0.32, 13.53], [4.248, 1.518, 16.407], [7.567, 8.204, 8.572], [1.594, 2.268, 6.098], [10.159, 4.002, 5.486], [4.715, 6.122, 5.595], [6.066, 3.047, 6.401], [5.454, 4.53, 11.963], [4.118, 10.099, 11.516], [0.318, 7.854, 8.006], [0.245, 6.421, 8.779], [1.536, 10.177, 10.76], [8.157, 9.908, 6.471], [8.217, 1.915, 14.804], [4.162, 3.597, 8.458], [10.088, 2.679, 12.269], [5.096, 6.81, 15.336], [7.372, 3.883, 5.876], [3.384, 2.216, 8.059], [7.768, 0.681, 8.613], [3.17, 9.232, 7.364], [5.41, 7.195, 6.605], [3.93, 4.011, 9.988], [6.842, 6.226, 10.314], [2.149, 10.432, 15.106], [5.585, 6.609, 8.12], [2.811, 0.039, 6.47], [3.588, 0.117, 15.839], [9.612, 7.793, 6.885], [8.996, 4.578, 7.761], [4.389, 8.449, 6.673], [5.712, 3.369, 7.972], [5.596, 0.716, 9.84], [4.256, 0.133, 22.932], [8.867, 0.692, 17.176], [5.728, 0.134, 21.547], [2.674, 0.125, 19.185], [2.963, 8.891, 23.304], [8.248, 7.133, 21.353], [9.547, 9.479, 15.527], [7.06, 5.298, 19.684], [7.478, 0.374, 15.678], [8.252, 3.634, 21.354], [1.321, 6.487, 14.07], [4.256, 3.634, 22.935], [6.84, 5.387, 21.839], [1.078, 10.599, 17.935], [0.086, 1.823, 17.347], [5.723, 7.135, 21.545], [0.157, 1.883, 23.355], [0.156, 8.885, 23.358], [0.013, 5.125, 16.827], [5.714, 5.39, 15.824], [2.759, 3.621, 19.235], [6.202, 7.84, 14.866], [1.999, 5.432, 19.672], [3.003, 0.135, 21.346], [5.404, 8.883, 23.36], [1.704, 8.898, 19.83], [9.508, 3.634, 22.935], [4.728, 6.689, 19.025], [1.59, 5.388, 21.833], [9.362, 8.94, 18.861], [6.96, 3.73, 17.63], [3.1, 5.694, 11.993], [1.593, 1.886, 21.832], [0.472, 7.137, 21.542], [7.057, 6.962, 17.701], [6.843, 1.884, 21.84], [1.887, 1.904, 19.786], [9.352, 3.446, 17.017], [0.098, 8.906, 17.243], [8.558, 6.969, 19.053], [5.728, 3.635, 21.548], [9.853, 7.03, 17.273], [1.592, 8.886, 21.83], [0.477, 0.136, 21.541], [0.154, 5.385, 23.358], [5.401, 5.385, 23.361], [9.61, 1.875, 19.18], [5.764, 5.282, 17.981], [9.506, 7.135, 22.935], [8.254, 0.128, 21.354], [3.799, 1.502, 18.001], [6.959, 8.856, 19.723], [7.071, 1.838, 19.688], [8.1, 0.186, 19.085], [3.001, 3.636, 21.351], [9.511, 0.132, 22.934], [8.214, 5.387, 23.308], [8.217, 1.886, 23.31], [2.841, 7.296, 19.254], [2.961, 5.39, 23.304], [3.486, 2.734, 15.611], [1.087, 3.884, 15.282], [6.841, 8.884, 21.838], [2.996, 7.144, 21.349], [0.475, 3.637, 21.542], [2.964, 1.887, 23.303], [4.253, 7.136, 22.933], [5.404, 1.884, 23.361], [5.715, 8.495, 18.183], [3.985, 4.269, 17.81], [8.214, 8.884, 23.311], [8.329, 3.498, 19.143], [9.272, 7.756, 13.573], [7.422, 7.765, 13.682], [10.135, 6.161, 13.815], [4.334, 7.578, 16.576], [2.573, 4.035, 16.349], [9.558, 5.193, 18.891], [9.284, 5.386, 15.163], [6.738, 10.031, 17.473], [2.097, 5.742, 16.565], [7.984, 4.148, 11.469], [1.058, 1.078, 15.563], [7.648, 3.802, 15.538], [2.543, 7.384, 16.02], [1.537, 2.535, 13.707], [1.849, 7.925, 17.594], [2.487, 8.167, 12.506], [4.056, 9.174, 18.963], [2.532, 9.816, 12.088], [1.409, 3.482, 17.723], [9.446, 1.091, 11.803]]}, "run_times": ["melt and quench of 2 cells with the learned potential PET-MAD, 64 runs (164 atoms): 2,008 to 5,995 s each on 4 vCPUs (AMD EPYC, Intel Xeon).", "r²SCAN relaxation, 128 runs (164 atoms): 88 to 833 s each on 16 vCPUs (AMD EPYC, Intel Xeon).", "HSE06 single point, 4 runs (164 atoms): 411 to 614 s each on 16 vCPUs (AMD EPYC)."]}